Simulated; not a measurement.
{"formula": "Sr3Ti2VO8", "space_group": "P-3m1", "property": "electric field gradients and quadrupole couplings", "method": {"name": "r²SCAN+U (U = 1.4 eV on Ti and 1 eV on V)", "program": "dft", "known_error": "In our tests on 74 crystals, none a known magnet or with a U, 83 quadrupole couplings lay typically 10% from the measured ones, but small ones can be far off, and in four salts with nearly degenerate d orbitals Fe's Mössbauer splittings were mostly 1.6 to 3 times too large."}, "notes": ["The gradients are for atoms at rest. Vzz is the tensor's principal value of largest size. A coupling is the size of eQVzz/h, for the isotope's tabulated quadrupole moment Q (Stone, IAEA, INDC(NDS)-0833, 2021). A site's number counts its element's sites in the structure's order.", "The gradients are those of the magnetic state, whose order, uneven filling of the orbitals or slight distortion can give a site a gradient or an asymmetry that the structure's symmetry forbids. Where it makes a site's atoms differ, the largest is given. An NQR line leaves out the hyperfine field of that order, which would split it.", "The remaining notes are on the crystal's structure and ground state.", "In our tests on oxides, the gap in r²SCAN with a U missed measured ones by 0.5 eV on average, and was about as often too wide as too narrow.", "r²SCAN+U can choose the wrong magnetic order, or give one to a crystal that really has none."], "caution": "Some of these results are doubtful; see the notes after them.", "values": {"sites": {"Sr1": {"Vzz_1e21_V_per_m2": -8.82, "asymmetry": 0.0, "isotope": "87Sr", "quadrupole_coupling_size_MHz": 65.1, "highest_NQR_line_MHz": 10.8}, "Sr2": {"Vzz_1e21_V_per_m2": -7.94, "asymmetry": 0.0, "isotope": "87Sr", "quadrupole_coupling_size_MHz": 58.6, "highest_NQR_line_MHz": 9.76}, "Ti": {"Vzz_1e21_V_per_m2": -6.11, "asymmetry": 0.0, "isotope": "49Ti", "quadrupole_coupling_size_MHz": 36.5, "highest_NQR_line_MHz": 7.82}, "V": {"Vzz_1e21_V_per_m2": -1.32, "asymmetry": 0.0, "Vzz_axis": "along c", "isotope": "51V", "quadrupole_coupling_size_MHz": 1.66, "highest_NQR_line_MHz": 0.355}, "O1": {"Vzz_1e21_V_per_m2": -2.1, "asymmetry": 0.0, "isotope": "17O", "quadrupole_coupling_size_MHz": 1.3, "highest_NQR_line_MHz": 0.39}, "O2": {"Vzz_1e21_V_per_m2": 1.14, "asymmetry": 0.96, "isotope": "17O", "quadrupole_coupling_size_MHz": 0.707, "highest_NQR_line_MHz": 0.188}}}, "structure": {"cell": {"a": 5.649, "c": 7.18}, "sites": [["Sr", "1a", 0, 0, 0], ["Sr", "2d", "1/3", "2/3", 0.3624], ["Ti", "2d", "1/3", "2/3", 0.7946], ["V", "1b", 0, 0, 0.5], ["O", "2d", "1/3", "2/3", 0.0425], ["O", "6i", 0.1656, 0.8344, 0.6847]], "relaxed_in": "r²SCAN+U (U = 1.4 eV on Ti and 1 eV on V)", "starting_structure": "a calculated one from the Alexandria database"}, "ground_state": {"method": "r²SCAN+U", "program": "dft", "energy_above_hull_meV_per_atom": 92, "magnetic_order": "antiferromagnetic"}, "notes_on_the_results": {"notes": ["By Löwdin's projections, V's d orbitals hold 3.54 electrons, and dxy + dx²−y² − (dxz + dyz)/2 − dz² is +0.11, with z along the axis of Vzz. These counts move charge from anions to cations, so they compare only between sites with like neighbours, and to about 0.03 electron. A positive imbalance makes Vzz more positive, but uneven p orbitals, which aren't counted, often outweigh it.", "Where the asymmetry is near 1, Vzz's sign and axis say little.", "The remaining notes are on the crystal's structure and ground state.", "The lowest calculated mixture of competing phases rests on the fitted energy of V, with which that metal's compounds are usually off by 0.1 eV for each of its atoms, and seldom by over 0.3. Alloys and other metal-rich compounds of V are left out in r²SCAN+U, and one of them might lower the mixture."]}, "run_times": {"this_property": ["r²SCAN+U single point with electric field gradients (28 atoms, 144 k-points, spin-polarised): 31 s on 16 vCPUs (AMD EPYC).", "r²SCAN+U single point (28 atoms, 144 k-points, spin-polarised): 42 s on 16 vCPUs (AMD EPYC).", "Together these used 19 vCPU-minutes."]}}